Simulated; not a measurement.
{"conductor": "MoSi2 (C11b)", "boundary": "(212) twin boundary", "disorientation_deg": 54, "series": ["The resistance of grain boundaries in MoSi2 (C11b): twins by 180° about the boundary's normal", "The resistance of the (212) twin boundary in C11b conductors"], "method": "Landauer transmission at zero bias between two semi-infinite perfect crystals, from plane-wave PAW DFT in our DFT code, in r²SCAN, PBEsol and LAK (the meta-GGA of Lebeda, Aschebrock and Kümmel), all on one structure. The junction's potential comes from a slab of 304 atoms, with about 25 Å or more of each crystal, k-points that span 38 Å or more, a Gaussian smearing of 0.1 eV and no search for lower electronic states. In r²SCAN and PBEsol the program then solved that slab again with Fermi–Dirac occupations at 300 K, on k-points that it chose for an error of 1% in the resistance (224 inequivalent ones in r²SCAN, where the table of runs counts the first run's). Each crystal's potential comes from a bulk run of its own. The plane waves fade out smoothly around 450 eV in r²SCAN, 300 eV in PBEsol and 570 eV in LAK. The conductance per area, G, is averaged over the electrons' energies at 300 K, with the atoms at rest, and is summed over 859 inequivalent k-points in r²SCAN, which the program refined. With G₁ and G₂ the perfect crystals' ballistic conductances, the specific resistance is 1/G − (1/G₁ + 1/G₂)/2, a formula that takes the arriving electrons' directions to be randomised. 1 fΩ m² is 10⁻¹⁵ Ω m². In LAK we left out the program's second self-consistent run, at 300 K and on refined k-points.", "structure_found_by": "The clean boundary is flat, ordered and at 0 K. 1,405 trials on interatomic potentials, ranked by the learned potential PET-MAD, proposed its forms, at the crystal's own composition. r²SCAN relaxed the best in a periodic bicrystal, whose boundaries are about 12 Å apart, and this is the lowest that ended soundly, or the simplest that ties with it. It was then set between two perfect crystals at r²SCAN's lattice, which were held at the offset of that bicrystal's grains, and r²SCAN relaxed the 18 Å between them again, in a slab with about 7 Å or more of each.", "tests": "On 15 ordered grain boundaries in 11 conductors, 25 Å of each crystal in the slab changed the resistance by at most 0.5%. Relaxing a region about 10 Å thicker around each of those boundaries changed its resistance by at most 2%. As a second code, SIESTA with TBtrans repeated 200 of our smaller ordered boundaries in PBEsol, on the same structures and by the same formula. Of those, 95 had a guest, and 183 were drawn at random. It gave no result on 2 more. Our DFT code's whole resistance differed from SIESTA's by a median 1.3%, and by at most 20%.", "lab_check": "We found no usable measurement of the resistance of a boundary or fault in such a compound. On elemental metals' clean boundaries this method missed its lab check, as in earlier studies, since real polycrystals resisted up to several times as much.", "doubts": ["Some of these results are doubtful; see the notes after them."], "results": {"r²SCAN": {"specific_resistance_fOhm_m2": 12.5, "conductance_per_fOhm_m2": 0.04865, "perfect_crystal's_ballistic_conductance_per_fOhm_m2": 0.124, "percent_of_channels_reflected": 60.9, "program's_estimate_of_the_k_sum's_error_in_the_conductance_percent": 0.6}, "PBEsol": {"specific_resistance_fOhm_m2": 11.2, "conductance_per_fOhm_m2": 0.05402, "perfect_crystal's_ballistic_conductance_per_fOhm_m2": 0.137, "percent_of_channels_reflected": 60.6, "program's_estimate_of_the_k_sum's_error_in_the_conductance_percent": 0.7}, "LAK": {"specific_resistance_fOhm_m2": 13.9, "conductance_per_fOhm_m2": 0.04386, "perfect_crystal's_ballistic_conductance_per_fOhm_m2": 0.112, "percent_of_channels_reflected": 60.9, "program's_estimate_of_the_k_sum's_error_in_the_conductance_percent": 0.8}}, "range_across_methods_as_percent_of_their_mean": 21.3, "resistivity_that_one_such_boundary_across_a_line_every_10_nm_would_add_uOhm_cm": {"r²SCAN": 125, "PBEsol": 112, "LAK": 139}, "copper_calculated_likewise": {"boundary": "Σ5 (210)[001] symmetric tilt boundary", "specific_resistance_fOhm_m2": {"r²SCAN": 0.142, "PBEsol": 0.14, "LAK": 0.146}, "this_boundary's_over_that": {"r²SCAN": 88, "PBEsol": 80, "LAK": 95}}, "the_boundary": {"about": "In r²SCAN, for the clean boundary in the periodic bicrystal. A bond joins unlike atoms within 3.28 Å. An atom is disturbed if its neighbours lie, as a root mean square, over a tenth of the shortest bond from their places in either grain.", "lattice_constants_A": [3.202, 3.202, 7.818], "energy_J_m2": 2.104, "excess_volume_A3_per_A2": 0.25, "repeat's_area_A2": 59.6, "the_boundary's_plane_is": "no mirror or glide plane", "disturbed_atoms_per_nm2": 41.9, "net_bonds_missing_per_nm2": 11.7, "shortest_distances_A": {"bicrystal": {"Mo–Mo": 2.87, "Mo–Si": 2.42, "Si–Si": 2.37}, "bulk": {"Mo–Mo": 3.2, "Mo–Si": 2.6, "Si–Si": 2.58}}}, "its_electrons": {"method": "r²SCAN", "percent_reflected_at_0.15_eV_below_the_Fermi_level_at_it_and_0.15_eV_above": [64, 60, 59], "least_and_most_Bader_charge_e": {"between_the_crystals": {"Si": [-0.21, 0.01], "Mo": [-0.07, 0.31]}, "in_the_lower_crystal": {"Mo": 0.16, "Si": -0.08}}}, "structure": {"repeat_in_the_plane_A": [[7.1594, 0.0, 0.0], [1.4319, 8.3261, 0.0]], "lower_crystal": {"fills_the_heights_below_A": 3.204, "vectors_A": [[7.1594, 0.0, 0.0], [1.4319, 8.3261, 0.0], [-2.1478, -3.9168, 0.6723]], "atoms_A": [["Mo", 7.027, 12.612, 4.433], ["Si", 7.027, 10.151, 5.335], ["Si", 7.027, 7.733, 6.221]]}, "atoms_between_A": [["Si", 3.449, 5.25, 3.318], ["Si", 5.593, 6.744, 3.53], ["Mo", 7.741, 8.2, 3.759], ["Si", 1.299, 1.331, 3.987], ["Si", 3.448, 2.827, 4.2], ["Mo", 5.593, 4.283, 4.431], ["Si", 7.743, 5.739, 4.663], ["Si", 2.732, 7.235, 4.872], ["Mo", 3.447, 0.363, 5.109], ["Si", 5.595, 1.823, 5.335], ["Si", 0.581, 3.319, 5.552], ["Mo", 2.736, 4.774, 5.778], ["Si", 4.88, 6.228, 6.016], ["Si", 7.025, 7.727, 6.22], ["Mo", 0.586, 0.86, 6.435], ["Si", 2.731, 2.31, 6.672], ["Si", 4.876, 3.809, 6.898], ["Mo", 7.022, 5.258, 7.11], ["Si", 2.018, 6.725, 7.346], ["Si", 4.158, 8.216, 7.57], ["Mo", 4.871, 1.349, 7.795], ["Si", 7.015, 2.8, 8.034], ["Si", 2.019, 4.283, 8.232], ["Mo", 4.169, 5.759, 8.5], ["Si", 6.317, 7.2, 8.705], ["Si", 7.011, 0.371, 8.897], ["Mo", 2.002, 1.824, 9.138], ["Si", 4.162, 3.322, 9.406], ["Si", 6.302, 4.742, 9.579], ["Mo", 1.295, 6.236, 9.705], ["Si", 3.418, 7.694, 10.053], ["Si", 4.124, 0.866, 10.192], ["Mo", 6.269, 2.323, 10.471], ["Si", 1.229, 3.818, 10.692], ["Si", 3.505, 5.226, 11.001], ["Mo", 5.709, 6.632, 11.191], ["Si", 7.866, 8.03, 11.327], ["Si", 1.171, 1.412, 11.547], ["Mo", 3.305, 2.831, 11.769], ["Si", 6.453, 4.4, 12.185], ["Si", 4.234, 0.428, 12.546], ["Si", 3.641, 7.127, 12.625], ["Mo", 1.514, 5.603, 12.653], ["Si", 5.311, 2.569, 13.157], ["Si", 1.522, 8.008, 13.659], ["Mo", 2.196, 1.014, 13.706], ["Si", 6.563, 6.492, 13.832], ["Mo", 4.456, 4.985, 13.893], ["Si", 2.231, 3.543, 14.154], ["Si", 7.322, 2.052, 14.634], ["Mo", 5.158, 0.608, 14.846], ["Si", 4.419, 7.422, 15.04], ["Si", 2.26, 5.955, 15.146], ["Mo", 7.289, 4.524, 15.428], ["Si", 5.117, 3.086, 15.662], ["Si", 3.0, 1.603, 15.947], ["Mo", 0.836, 0.099, 16.187], ["Si", 7.301, 6.968, 16.333], ["Si", 5.137, 5.47, 16.484], ["Mo", 2.996, 4.042, 16.76], ["Si", 0.844, 2.582, 17.025], ["Si", 5.87, 1.087, 17.265], ["Mo", 5.151, 7.942, 17.46], ["Si", 2.996, 6.48, 17.681], ["Si", 7.995, 4.998, 17.861], ["Mo", 5.853, 3.546, 18.137], ["Si", 3.71, 2.089, 18.367], ["Si", 1.561, 0.586, 18.578], ["Mo", 8.002, 7.449, 18.819], ["Si", 5.861, 5.998, 19.019], ["Si", 3.707, 4.511, 19.228], ["Mo", 1.566, 3.054, 19.476], ["Si", 6.576, 1.595, 19.71], ["Si", 4.43, 0.097, 19.917], ["Mo", 3.713, 6.966, 20.145], ["Si", 1.562, 5.509, 20.37], ["Si", 6.574, 4.019, 20.587], ["Mo", 4.425, 2.562, 20.824], ["Si", 2.279, 1.102, 21.048], ["Si", 1.564, 7.934, 21.258]], "upper_crystal": {"fills_the_heights_above_A": 21.375, "vectors_A": [[-7.1594, 0.0, 0.0], [-1.4319, -8.3261, 0.0], [2.1478, 3.9168, 0.6723]], "atoms_A": [["Mo", 1.564, -4.286, 16.784], ["Si", 1.564, -1.825, 17.686], ["Si", 1.564, 0.593, 18.571]]}}, "notes_on_the_results": {"doubts": ["In r²SCAN, PBEsol and LAK: a crystal has few channels. "]}, "run_times": ["r²SCAN relaxation between two leads, in our DFT code (142 atoms): 13 s on one H200.", "r²SCAN transmission in our DFT code (304 atoms): 4,740 s on one H200.", "PBEsol transmission in our DFT code (304 atoms): 1,067 s on one H200.", "transmission in our DFT code, with no result as it passed its time limit: 7,204 s on one H200.", "LAK transmission in our DFT code, in which at least one calculation stopped for want of memory (304 atoms): 592 s on 32 vCPUs (AMD EPYC).", "LAK transmission in our DFT code (304 atoms): 439 s on one H200."]}